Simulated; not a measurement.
{"formula": "YAuSe2", "space_group": "Pc", "property": "spin–orbit splittings at the band edges", "method": {"name": "r²SCAN with spin–orbit coupling", "program": "dft", "known_error": "In our tests on 11 semiconductors with no atom heavier than tellurium, r²SCAN's split-off energies were typically 5% under the measured ones (in Carrier and Wei, arXiv:cond-mat/0403409), while its gaps are usually too narrow, and its spin splittings have had only one test against measurement (Sakano et al., arXiv:1205.3005)."}, "notes": ["The bands, and so the gap, were made self-consistent with spin–orbit coupling, with no atom moved.", "Coordinates of k are in the reciprocal axes of the conventional cell."], "caution": "The crystal's structure or ground state is in some doubt; see the notes after the results.", "structure": {"cell": {"a": 6.512, "b": 3.968, "c": 7.644, "beta": 106.91}, "sites": [["Y", "2a", 0, 0.0013, 0], ["Au", "2a", 0.3832, 0.4996, 0.5955], ["Se", "2a", 0.3682, 0.0952, 0.3416], ["Se", "2a", 0.8405, 0.4923, 0.7105]], "relaxed_in": "r²SCAN", "starting_structure": "a calculated one from the Alexandria database"}, "values": {"r²SCAN_gap_without_the_coupling_eV": 0.77, "r²SCAN_gap_with_the_coupling_eV": 0.7, "valence_top_at": "near k = (0.5, 0.15, 0)", "conduction_bottom_at": "near k = (0.16, 0.5, 0.39)", "valence_spin_splitting_meV": 64, "conduction_spin_splitting_meV": 74}, "ground_state": {"method": "r²SCAN", "program": "dft", "energy_above_hull_meV_per_atom": 104, "magnetic_order": "none"}, "notes_on_the_results": {"notes": ["Without the coupling, neither edge is a threefold level that lies clear of the other bands, so no split-off energy is given.", "Spins at the valence edge: the band's two branches lie 64 meV apart, with their spins roughly along [1 0 2]. The edge is a valley away from the k-points at which time reversal makes them meet, so it has no linear coefficient. Of such points the band comes nearest to the edge at the zone-boundary point k = (0.5, 0.5, 0), 45 meV lower, near which its branches part by 2αk, with α of 0.21 eV Å along [0 1 0] and next to nothing across it.", "Spins at the conduction edge: the band's two branches lie 74 meV apart. The edge lies 0.160 Å⁻¹ from the zone-boundary point k = (0, 0.5, 0.5), where time reversal makes them meet, and 309 meV lower than the band there. That is more than the splitting, so the edge has been moved by something else, and no linear coefficient describes it. Close to that point the band's branches part by 2αk, with α of 5.50 eV Å roughly along [0 0 1] and next to nothing across it, which doesn't count as the edge's.", "The remaining notes are on the crystal's structure and ground state.", "Another structure of this formula, one built by analogy with a form of YAgSe₂, in space group Pnma, lies 47 meV per atom below the crystal.", "At its size, the gap in r²SCAN is typically 20 to 40% too narrow, by our tests, and can be under half the real one."]}, "run_times": {"this_property": ["r²SCAN+SOC single point with band energies (8 atoms, 80 k-points, with a search for the band edges over many further k-points): 58 s on 16 vCPUs (Intel Xeon)."]}}